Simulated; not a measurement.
{"formula": "Ba2DySbO6", "space_group": "Fm-3m", "property": "point defect", "of": {"defect": "W on Sb's site"}, "method": {"name": "r²SCAN supercell at one k-point, searched from several starting structures in PBEsol, relaxed in VASP, given its energies by single points in our DFT code, corrected for its size, and set against HSE06's band edges", "program": "VASP 6.6.1 for the supercells' structures, with our DFT code for their energies, our DFT code for the band edges and the permittivity, and pydefect 0.10.1 for the correction", "known_error": "Twenty donors' levels were 0.15 eV from measured ones on average, but the seven deeper than 0.1 eV were 0.4 off and the worst 1.4; formation energies were 0.5 eV off for Schottky and Frenkel pairs, nearly all in halides, and a like calculation of neutral oxygen vacancies was 0.8 eV off. All those tests but the oxygen vacancies' had VASP's energies for the supercells, and not our DFT code's. The cells weren't relaxed again in our DFT code, which would usually change the energies only slightly. A capture's relaxation and emission peak are more sensitive to that."}, "notes": ["Each charge's spin was chosen at a k-point that splits degenerate levels, and in PBEsol unless another came close there, so a higher one may be the true one. Only the nearest neighbours are listed, so longer bonds may be left out. HSE06 often makes so wide a gap too narrow, by a few tenths of an eV or, in the widest, by over 2 eV, so levels may lie further from one edge or both than is given, and one just inside the true gap may be missed. The edges' error also passes into the formation energies of charged states, and of those with a shallow or localised carrier.", "Spin–orbit coupling is left out, though it is strong in the 5d shell of W, so any level or spin that involves that shell is less sure.", "The remaining notes are on the crystal's structure and ground state.", "Dy is calculated as trivalent, with its 4f electrons held in the core, so their moment and levels are left out. Its PAW file is pslibrary's, regenerated with an added f projector that was set by agreement with VASP.", "The gap in r²SCAN is usually too narrow, but the 4f levels that are left out, above all Pr's and Tb's, can really lie inside a wide gap, and make the real one narrower still.", "The ground state's values with spin–orbit coupling are our DFT code's without it, plus the changes that VASP finds in r²SCAN, since our DFT code can't add it with our PAW files that hold 4f electrons in the core."], "caution": "Some of these results are doubtful; see the notes after them.", "values": {"host_band_gap_eV": 5.64, "stable_charges": [1, 0, -1], "further_charges_may_be_stable": true, "transition_levels": [{"charges": "+1/0", "above_valence_band_eV": 4.1, "below_conduction_band_eV": 1.54}, {"charges": "0/-1", "above_valence_band_eV": 4.6, "below_conduction_band_eV": 1.03}], "formation_energy_with_fermi_level_at_valence_band_top_eV": {"+1": -3.55, "0": 0.55, "-1": 5.15}, "formation_energy_with_fermi_level_in_mid_gap_eV": -0.73, "growth_for_these_energies": {"favours_the_defect": "most", "chemical_potentials_from_elements_at_0_K_eV": {"W": -2.2, "Sb": -0.1}, "in_equilibrium_with": ["solid BaSb₃ from the Materials Project", "solid Dy₂O₃ from the Materials Project", "solid Ba₂WO₅ from the Materials Project", "solid Ba₃Dy₂WO₉ from the Materials Project"]}, "unpaired_electrons": {"+1": 0, "0": 1, "-1": 2}, "capture_of_a_carrier": {"charge_before": 0, "captures": "hole", "zero_phonon_line_eV": 4.1, "relaxation_energy_eV": 0.97, "mean_phonon_energy_meV": 85, "huang_rhys_factor": 11.4, "classical_barrier_to_nonradiative_capture_eV": 2.51, "emission_peak_if_radiative_eV": 3.13, "emission_width_at_300_K_eV": 0.7}}, "structure": {"cell": {"a": 8.434}, "sites": [["Ba", "8c", 0.25, 0.25, 0.25], ["Dy", "4a", 0, 0, 0], ["Sb", "4b", 0.5, 0.5, 0.5], ["O", "24e", 0.2639, 0, 0]], "relaxed_in": "r²SCAN", "starting_structure": "a measured one from the Crystallography Open Database"}, "ground_state": {"method": "r²SCAN", "program": "our DFT code", "energy_above_hull_meV_per_atom": 0, "magnetic_order_without_4f_moments": "none"}, "notes_on_the_results": {"notes": ["Charges from +1 to −3 were calculated, in a supercell of 60 atoms whose images lie 10.3 Å apart. There, at one mean-value k-point, away from Γ, VASP relaxed 21 defect structures with PBEsol, and then, with r²SCAN, the best at each charge that the defect held. A relaxation stops, often at its first step in the second functional, once it is predicted to gain under 4 meV more in the first or 8 meV in the second, and that gain is counted. One that runs out of steps may have up to 50 meV left. The size correction (after Kumagai and Oba) uses a static permittivity of 22.", "Aligned by the mean electrostatic potential, HSE06's valence-band top lies 0.79 eV below r²SCAN's, and its conduction-band bottom 0.27 eV above r²SCAN's, whose gap is 4.58 eV with the supercell's settings. These values leave out spin–orbit coupling, which hardly changes the ground state's gap. The 4f electrons of Dy are held in the core, so any band edge, level or trapping that they would bring is left out. Unless it is said below, a deep level stays put while those edges move, so its depth changes by that edge's shift.", "The formation energies and levels are from single points in our DFT code with r²SCAN, at the same k-point, on the structures that VASP relaxed: the perfect cell's and the defect's at charges of +1, 0, −1, −2 and −3. The elements' energies are our DFT code's too, as the chemical potentials are. The structures, the spins, the orbitals that decide which states count and the relaxation that follows a capture are VASP's. So are r²SCAN's own gap and band edges above, and the energy by which the perfect crystal traps a carrier, which therefore compares only roughly with the energies here. Our DFT code holds the 4f electrons of Dy in the core too, with an f projector that was set by agreement with VASP.", "At a charge of +1, it has 6 O at 1.94 Å, where Sb had 6 O at 1.99 Å. At a charge of 0, with one unpaired electron and 80% of the atoms' spin on one W, it has 6 O at 1.94 to 2.01 Å, where Sb had 6 O at 1.99 Å. At a charge of −1, with two unpaired electrons and 85% of the atoms' spin on one W, it has 6 O at 2.02 to 2.07 Å, where Sb had 6 O at 1.99 Å. At a charge of −3, with two unpaired electrons and 85% of the atoms' spin on one W, it has 6 O at 2.01 to 2.09 Å, where Sb had 6 O at 1.99 Å.", "At a charge of 0 the defect can capture a hole from the valence-band top, which frees 4.10 eV. The atoms then move, by 1.9 amu^½ Å in mass-weighted distance, and give 0.97 eV to phonons, so the emission peaks at 3.13 eV. Of that relaxation, 0.41 eV is the correction for the cell's size, mostly for the ions' polarisation beyond it. The motion and its forces are only those within the cell. By the forces that set off that motion, the phonons' mean energy is 85 meV, and so the Huang–Rhys factor is 11. That makes the band 0.68 eV wide at half its height in the cold, and 0.70 eV at 300 K. The two states' parabolas cross 2.5 eV up, which is the classical barrier to capture without light. Any error in HSE06's gap passes into these energies. Stiff modes rule the phonons' mean energy, so the Huang–Rhys factor is a lower bound. This isn't the light of a transition within W's own d or f shells, which wasn't calculated. The hole is taken from its band's edge, though by this method it first traps itself in this crystal, by 0.37 eV, which would lower the zero-phonon line by as much. In our tests in GaN, this method's emission peaks were 0.15 to 0.9 eV too low.", "At a charge of −3 at least one starting structure didn't settle, or rearranged the whole cell, and is left out. Where W has a partly filled d or f shell, its levels are less sure, since r²SCAN misplaces such a shell.", "At a charge of −3, but for the move of the conduction-band bottom to HSE06's, electrons are bound hardly more deeply than in the perfect crystal, if at all, and may lie on the host. So that charge isn't counted. Whether a charge more negative than −1 is stable isn't known, since that turns on an energy that this method can't give.", "O₂ is taken as no richer than at 1000 K and 1 bar, and all else is at 0 K. With the Fermi level less than 3.55 eV above the valence-band top, or near enough to the conduction-band bottom, its energy may be below zero, and if so it would form until it had pushed the Fermi level back.", "At one or more charges, the potentials at the distant atoms, on which the correction for the supercell's size is aligned, disagree among themselves. So that correction is unusually uncertain there, and the values that it's likeliest to spoil aren't given."]}, "run_times": {"this_property": ["Our DFT code, r²SCAN single point (10 atoms, 4×4×4 k-mesh): 7 s on 4 vCPUs (Intel Xeon Platinum 8488C).", "Our DFT code, HSE06 single point with band energies (10 atoms, 4×4×4 k-mesh, bands at 1 k-point): 17 s on 16 vCPUs (Intel Xeon).", "Our DFT code, r²SCAN single point with band energies (10 atoms, 5×5×5 k-mesh, bands at 4 k-points): 6 s on 4 vCPUs (Intel Xeon).", "Our DFT code, r²SCAN DFPT Γ-point phonons, permittivity and Born charges with their ground state (10 atoms, 4×4×4 k-mesh, 4×4×4 k-mesh for the field's response in a reduced basis, 8×8×8 k-mesh for the sum of the electric susceptibility): 5.1 min on 4 vCPUs (Intel Xeon 6975P-C).", "pydefect, finite-size charge corrections, 26 runs: 2 to 3 s each on 4 vCPUs, summing to 63 s.", "Our DFT code, r²SCAN single point, 6 runs (60 atoms, 1 k-point): from 4 s to 25 s (spin-polarised, charged cell) on 16 vCPUs (Intel Xeon), summing to 86 s.", "Its runs, timed or not, include those on the perfect crystal, and any on an element, but not those behind its hull of competing phases."]}}